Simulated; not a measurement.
{"formula": "Ca2LaAu", "space_group": "Pnma", "property": "relaxed structure and formation energy", "method": {"name": "r²SCAN", "program": "our DFT code", "known_error": "On alloys and other crystals with few anions or none in our tests, it missed measured formation enthalpies by 0.05 eV per atom and volumes by 1.5% on average. Its competing phases and elements may have used any of our builds. Put on one zero, their energies agreed within 0.13 meV per atom in nine of ten, but about one magnetic run in fifty ended in another state."}, "notes": ["A learned potential took the relaxation's first steps, and DFT finished it. No distortion of lower symmetry was looked for, except any that an order of spins or orbitals brings, so the crystal may be unstable against one.", "The values with spin–orbit coupling rest on a further run, with no atom moved and the spins started along c. All the others leave it out. In our tests on six compounds, our DFT code and VASP differed by 0.01 eV per atom on average in the coupling's effect on the formation energy.", "The hull is built from a list of measured and predicted phases of these elements, in the same method. Most of those were relaxed by a learned potential and then loosely by DFT, which in a few left the potential's cell as it was.", "In our tests the cohesive energies of 22 transition metals missed by 0.4 eV per atom on average, and a compound carries its elements' errors in proportion.", "The states at the Fermi level are averaged over about 0.1 eV.", "The formation energy is relative to fcc Ca, double hcp La and fcc Au.", "Our list of phases has no other structure of this formula, so none was compared.", "r²SCAN can give a metal moments that are too large, or that the real one lacks, and can choose the wrong order."], "structure": {"cell": {"a": 7.597, "b": 10.634, "c": 6.598}, "sites": [["Ca", "8d", 0.1738, 0.0638, 0.1694], ["La", "4c", 0.0305, 0.25, 0.635], ["Au", "4c", 0.3845, 0.25, 0.4294]], "relaxed_in": "r²SCAN", "before_relaxation": {"source": "a calculated one from the Alexandria database", "space_group": "Pnma", "cell": {"a": 7.656, "b": 10.538, "c": 6.603}, "sites": [["Ca", "8d", 0.1785, 0.0625, 0.1656], ["La", "4c", 0.0329, 0.25, 0.6368], ["Au", "4c", 0.3862, 0.25, 0.4323]]}}, "values": {"formation_energy_eV_per_atom": -0.449, "energy_above_hull_meV_per_atom": 47, "cohesive_energy_eV_per_atom": 3.33, "band_gap_eV": 0.0, "states_at_fermi_level_per_eV_per_atom": 0.89, "unenhanced_sommerfeld_coefficient_mJ_per_K2_per_mol_of_atoms": 2.09, "density_g_per_cm3": 5.18, "volume_Å3_per_atom": 33.31, "magnetic_order": "ferromagnetic", "kind_of_order_is_decided_in_this_method": true, "net_moment_μB_per_formula_unit": 0.17, "formation_energy_with_spin_orbit_eV_per_atom": -0.465, "band_gap_with_spin_orbit_eV": 0.0, "states_at_fermi_level_with_spin_orbit_per_eV_per_atom": 0.88, "dimensions_of_bonding": 3, "is_polar": false, "nearest_neighbours_Å": {"La–Au": 3.01, "Ca–Au": 3.03}, "neighbours": {"Ca": "3 Au (1 at 3.03, 1 at 3.07 and 1 at 3.72 Å, the nearest two 94° apart), 3 Ca (1 at 3.72 and 2 at 3.75 Å) and 4 La at 3.81 to 4.03 Å [3 more Ca at 3.94 to 3.96 Å]", "La": "3 Au (1 at 3.01, 1 at 3.08 and 1 at 3.89 Å, the nearest two 138° apart) and 8 Ca at 3.81 to 4.03 Å", "Au": "3 La (1 at 3.01, 1 at 3.08 and 1 at 3.89 Å) and 6 Ca (2 at 3.03, 2 at 3.07 and 2 at 3.72 Å)"}, "lowest_mixture_of_other_formulas": [{"formula": "Ca5Au2", "space_group": "C2/c", "share_of_atoms": 0.7, "formation_energy_eV_per_atom": -0.573, "structure_is_from": "the Materials Project"}, {"formula": "La2Au", "space_group": "Pnma", "share_of_atoms": 0.15, "formation_energy_eV_per_atom": -0.632, "structure_is_from": "the Materials Project"}, {"formula": "La", "share_of_atoms": 0.15}], "energy_above_that_mixture_meV_per_atom": 47}, "run_times": {"relaxation_and_ground_state": ["The learned potential PET-MAD, first guess at the structure, which DFT may not use (16 atoms): 15 s on 4 vCPUs (AMD EPYC).", "Our DFT code, r²SCAN single point, 2 runs (16 atoms): 13 s (72 k-points, light settings) and 35 s (24 k-points, spin-polarised) on 4 vCPUs (AMD EPYC).", "Our DFT code, r²SCAN single point, 10 runs: from 10 s (16 atoms, 180 k-points) to 4.4 min (32 atoms, 45 k-points, spin-polarised, light settings) on 16 vCPUs, summing to 13 min.", "Our DFT code, r²SCAN relaxation, 3 runs (16 atoms, 72 k-points, 5 steps): from 42 s to 48 s (both of those: spin-polarised) on 16 vCPUs, summing to 2.3 min.", "Our DFT code, r²SCAN single point with band energies (16 atoms, 180 k-points, bands at 111 k-points, spin-polarised): 82 s on 16 vCPUs (AMD EPYC).", "Our DFT code, r²SCAN single point with density of states (16 atoms, 54 k-points, 432-point k-mesh for the density of states, spin-polarised): 60 s on 16 vCPUs (AMD EPYC).", "Our DFT code, r²SCAN+SOC single point with density of states (16 atoms, 54 k-points, 432-point k-mesh for the density of states): 2.4 min on 16 vCPUs (AMD EPYC).", "Together these used 5.5 vCPU-hours."]}}